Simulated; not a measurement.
{"formula": "MnPdAuZn", "space_group": "I-4m2", "property": "Bader charges", "method": {"name": "r²SCAN, with Bader's analysis of the density", "program": "our DFT code", "known_error": "In our tests on over 100 crystals, our DFT code's and VASP's mean charges of an element differed by 0.01 e in the median, and by about 0.3 e at most, in perchlorates, where our DFT code's match a calculation with all the electrons."}, "notes": ["A Bader charge is not an oxidation state: in a salt it's usually smaller, and in an alloy it also counts how the atoms share the space.", "Our own script averages the atoms' charges, and gives any maximum of the density on a bond between two like atoms of a non-metal or metalloid to those atoms.", "Electrons between the atoms, as in an electride, count as an atom's unless the density has a maximum there.", "The values leave out spin–orbit coupling.", "The remaining notes are on the crystal's structure and ground state.", "r²SCAN can give a metal moments that are too large, or that the real one lacks, and can choose the wrong order."], "caution": "The crystal's structure or ground state is in some doubt; see the notes after the results.", "values": {"mean_charges_e": {"Mn": 0.96, "Pd": -0.57, "Au": -0.88, "Zn": 0.49}, "mean_basin_volumes_Å3": {"Mn": 10.9, "Pd": 17.8, "Au": 20.5, "Zn": 11.7}}, "structure": {"cell": {"a": 4.491, "c": 6.029}, "sites": [["Mn", "2a", 0, 0, 0], ["Pd", "2c", 0, 0.5, 0.25], ["Au", "2d", 0, 0.5, 0.75], ["Zn", "2b", 0, 0, 0.5]], "relaxed_in": "r²SCAN", "starting_structure": "a calculated one from the Alexandria database"}, "ground_state": {"method": "r²SCAN", "program": "our DFT code", "energy_above_hull_meV_per_atom": 60, "magnetic_order": "antiferromagnetic"}, "notes_on_the_results": {"notes": ["The remaining notes are on the crystal's structure and ground state.", "The crystal's relaxation began in space group F-43m with 4 atoms in the primitive cell, and didn't keep that symmetry.", "A non-collinear magnetic order, of which none was calculated, is likely to be lower."]}, "run_times": {"this_property": ["Our DFT code, r²SCAN single point with Bader charges (16 atoms, 864 k-points, spin-polarised): 1.7 min on 16 vCPUs (Intel Xeon)."]}}